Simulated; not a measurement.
{"formula": "CuGeO3", "space_group": "R-3", "property": "lattice thermal conductivity", "of": {"temperature_K": 600}, "method": {"name": "the phonons' Boltzmann equation with three-phonon, four-phonon and isotope scattering but none by spins, and wave-like tunnelling between branches, on forces from r²SCAN", "program": "The DFT code, phono3py 4.13 and FourPhonon 1.3, with our own scripts for the force constants", "known_error": "In our test of r²SCAN near 300 K on 7 crystals with such strongly damped phonons, it was typically a factor of 1.4 from the measured value, and mostly too low. None of those was a metal or a magnet, or held hydrogen."}, "notes": ["The crystal is taken as perfectly ordered, and any mixing of its elements on one kind of site, as in a solid solution, would usually lower the conductivity, and greatly if their masses differ widely.", "The conductivity is a mean over directions, for the perfect lattice as it is at 0 K, whether or not that survives to this temperature.", "The force constants were fitted to the forces in 24 randomly displaced supercells, with Born charges found by perturbation theory with PBEsol+U, on the crystal as relaxed in that, with a U of 7 eV on Cu.", "The forces are those of the antiferromagnetic state that was calculated, at 0 K. Heat that the spins carry is left out, and so is their scattering of phonons. That scattering would lower the lattice's part, above all where the spins are disordered. In our test at 300 K, MnF₂, MnO and MnTe, and NiO and Fe₂O₃ with a U, came out at 0.7 to 1.4 times their measured conductivities, but Cr₂O₃ at 3.4 times.", "The strongest bonds set the cubic forces' share, which says little of a loosely held atom.", "The carriers' medians are weighted by the heat that each mode carries, and that of the free path needn't be the product of the other two. These medians follow whichever modes still carry the heat, so more scattering can raise them.", "Branches are counted from the lowest at each wavevector.", "The phonons' mesh has 189 wavevectors, and a listed mode's share of the heat is that of all its equivalent wavevectors together. The modes nearest Γ also stand for the longer waves that the mesh misses, so their shares, and those of the lowest frequencies, depend on the mesh. The four-phonon rates are sampled at random, so the lifetime and share of a mode that is scattered mostly that way can be far off.", "Tunnelling between branches is in the conductivity, and is left out of the shares of the heat and of the medians.", "The grains' walls are taken to scatter every phonon. The values by axis within one grain have the bulk crystal's tunnelling.", "An element's sites are numbered in the order in which the structure lists them.", "The heat capacity and the diffusivity too are the vibrations' alone.", "Wavevectors q are in the reciprocal axes of the conventional cell. After ≡ comes the shortest equivalent one.", "The remaining notes are on the crystal's structure and ground state.", "r²SCAN can choose the wrong magnetic order, or give one to a crystal that really has none."], "caution": "Some of these results are doubtful; see the notes after them.", "structure": {"cell": {"a": 14.896, "c": 7.981}, "sites": [["Cu", "18f", 0.0098, 0.4101, 0.4479], ["Ge", "18f", 0.0412, 0.8207, 0.5356], ["O", "18f", 0.0104, 0.7073, 0.4226], ["O", "18f", 0.0469, 0.5474, 0.3734], ["O", "18f", 0.0732, 0.1826, 0.4002]], "relaxed_in": "r²SCAN", "starting_structure": "a calculated one from the Materials Cloud three-dimensional crystals database, as copied in the data set Massive Atomic Diversity"}, "values": {"conductivity_W_per_m_K": 1.8, "conductivity_by_axis_W_per_m_K": {"a": 1.6, "b": 1.6, "c": 2.0}, "isotopically_pure_conductivity_W_per_m_K": 1.8, "conductivity_in_100_nm_grains_W_per_m_K": 1.5, "conductivity_by_axis_within_one_100_nm_grain_W_per_m_K": {"a": 1.4, "b": 1.4, "c": 1.6}, "frequency_below_which_heat_is_carried_in_100_nm_grains_cm-1": {"50%": 51, "90%": 241}, "percent_of_heat_by_the_lowest_three_branches_in_100_nm_grains": 59, "lattice_thermal_diffusivity_mm2_per_s": 0.79, "isochoric_heat_capacity_MJ_per_m3_K": 2.21, "heat_carriers": {"median_free_path_nm": 16, "median_speed_km_per_s": 2.6, "median_lifetime_ps": 5.7, "percent_of_heat_capacity_that_carries_half_the_heat": 0.49}, "frequency_below_which_heat_is_carried_cm-1": {"50%": 46, "90%": 208}, "percent_of_heat_by_frequency_cm-1": {"0 to 50": 59, "50 to 100": 17, "100 to 150": 9, "150 to 200": 3, "200 to 250": 3, "250 to 300": 3, "over 300": 5}, "percent_of_heat_by_branch": {"1": 19, "2": 32, "3": 17, "4": 2, "5": 2, "6": 2, "7 to 90": 28}, "modes_that_carry_the_most_heat": [{"branch": 2, "at": "q = (1/3, 0, 0)", "equivalent_wavevectors": 6, "frequency_cm-1": 24, "speed_km_per_s": 3.2, "lifetime_ps": 21, "percent_of_heat": 9.5}, {"branch": 2, "at": "q = (1/3, 0, 1/7)", "equivalent_wavevectors": 6, "frequency_cm-1": 30, "speed_km_per_s": 3.1, "lifetime_ps": 21, "percent_of_heat": 6.9}, {"branch": 3, "at": "q = (0, 0, 1/7)", "equivalent_wavevectors": 2, "frequency_cm-1": 34, "speed_km_per_s": 5.6, "lifetime_ps": 19, "percent_of_heat": 5.9}, {"branch": 3, "at": "q = (1/3, 0, 0)", "equivalent_wavevectors": 6, "frequency_cm-1": 46, "speed_km_per_s": 4.5, "lifetime_ps": 6.0, "percent_of_heat": 5.3}, {"branch": 2, "at": "q = (0, 1/3, 1/7)", "equivalent_wavevectors": 6, "frequency_cm-1": 33, "speed_km_per_s": 2.9, "lifetime_ps": 13, "percent_of_heat": 3.9}, {"branch": 3, "at": "q = (0, 1/3, 1/7)", "equivalent_wavevectors": 6, "frequency_cm-1": 51, "speed_km_per_s": 4.2, "lifetime_ps": 4.8, "percent_of_heat": 3.0}, {"branch": 1, "at": "q = (0, 0, 1/7)", "equivalent_wavevectors": 2, "frequency_cm-1": 17, "speed_km_per_s": 2.7, "lifetime_ps": 41, "percent_of_heat": 3.0}, {"branch": 2, "at": "q = (0, 0, 1/7)", "equivalent_wavevectors": 2, "frequency_cm-1": 17, "speed_km_per_s": 2.7, "lifetime_ps": 41, "percent_of_heat": 3.0}], "heat_capacity_weighted_anharmonic_linewidth_percent_of_frequency": 4.1, "that_linewidth_without_four_phonon_scattering_percent": 2.6, "cubic_forces_at_classical_thermal_displacements_percent_of_harmonic": 23, "four_phonon_percent_of_heat_carrying_phonons_scattering": 38, "tunnelling_percent_of_conductivity": 33}, "ground_state": {"method": "r²SCAN", "program": "dft", "energy_above_hull_meV_per_atom": 53, "magnetic_order": "antiferromagnetic"}, "notes_on_the_results": {"notes": ["The conductivity would be 53% higher without four-phonon scattering, and 1% higher in the relaxation-time approximation.", "Our own correction for the longest sound waves, which phono3py's mesh samples poorly, gives 12% of the conductivity.", "Tunnelling isn't calculated again for the mean values without four-phonon scattering, with one isotope of each element and in grains, but is held at 0.57 W/(m K).", "By the fitted force constants, the lowest optical mode at Γ is 69 cm⁻¹, with 49% of its kinetic energy on Ge, 37% on O (17% on O2 and 12% on O1) and 14% on Cu; and the lowest mode of the waves that double the cell, at q = (0, 1/2, 1) ≡ (1/2, 1/2, 0), is 35 cm⁻¹, moving the atoms mostly perpendicular to c, with 37% of its kinetic energy on Ge, 34% on Cu and 29% on O (10% on O1). Under 40 cm⁻¹ the fit can be off by tens of cm⁻¹, and can hide a weak instability.", "At 600 K its phonons are strongly damped. Heat then also shifts their frequencies, which is left out, and can change the value by a third or more.", "A separate calculation of its harmonic spectrum, by frozen waves, found no imaginary mode at its own wavevectors.", "The remaining notes are on the crystal's structure and ground state.", "Another structure of this formula, a measured one (COD 1539510) in space group Pmma, lies 17 meV per atom below the crystal.", "Without a U, the gap in r²SCAN of a compound with moments on an open d shell can be several times too narrow."]}, "run_times": {"this_property": ["Drawing of randomly displaced supercells: 4 s on 4 vCPUs (AMD EPYC).", "r²SCAN single point, 28 runs (spin-polarised): from 1.8 min (180 atoms, 4 k-points) to 6.2 min (300 atoms, 4 k-points) on 16 vCPUs (AMD EPYC), summing to 99 min.", "PBEsol+U single point, 3 runs (60 atoms, spin-polarised): from 16 s (3×3×3 k-mesh) to 43 s (54 k-points) on 16 vCPUs (AMD EPYC), summing to 80 s.", "PBEsol+U search for the lowest filling of the orbitals (60 atoms, 4 k-points, spin-polarised, light settings): 31 s on 4 vCPUs (AMD EPYC).", "PBEsol+U relaxation (60 atoms, 3×3×3 k-mesh, spin-polarised, 6 steps): 29 s on 16 vCPUs (AMD EPYC).", "PBEsol+U single point with band energies, 2 runs (60 atoms, 54 k-points, spin-polarised): 35 s (bands at 3 k-points) and 79 s (bands at 28 k-points) on 16 vCPUs (AMD EPYC).", "PBEsol+U DFPT permittivity and Born charges with their ground state (60 atoms, 3×3×3 k-mesh, 4×4×4 k-mesh for the field's response in a reduced basis, spin-polarised): 42 min on 32 vCPUs (Intel Xeon).", "phono3py and FourPhonon, phonon Boltzmann transport with three-phonon scattering and randomly sampled four-phonon processes, after a fit of force constants to given forces (30 atoms, 189 three-phonon q-points): 5.2 min on 16 vCPUs (Intel Xeon).", "Together these used 51 vCPU-hours."]}}